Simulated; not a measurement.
{"formula": "Al2Se2S", "space_group": "C2/m", "property": "orbital make-up of the electronic states", "method": {"name": "r²SCAN+rVV10, with Löwdin's projections of the states", "program": "our DFT code", "known_error": "In our tests on 61 crystals, our DFT code and VASP agreed within 0.05 eV on a centre and 1 point on a share nine times in ten, but another choice of orbitals often changes a share by 10 to 60% of itself, and typically moves a centre by 0.1 eV, or by 0.3 for an early metal's d and 0.7 for a metal's p."}, "notes": ["Our DFT code projects the states on free atoms' orbitals, made orthogonal by Löwdin's method, and our own script averages over energy, so counts and shares are approximate.", "A shell's centre is the mean energy of the middle 80% of its filled states, over all its element's atoms, and its marks are the means around their 10% and 90% points. Its count includes its share of the bonds, so a formally empty shell has one too.", "Energies are from the valence-band top, and states are counted down to −17 eV. A shell may have gaps between its marks, so its centre is a mean and needn't be a level. Weight in a distant band can pull a mark far out, and the centre too.", "The shares of the highest filled and the lowest empty state are means over any states that are degenerate with them. Those within 0.3 eV can differ, since a flatter band nearby can outweigh that state.", "These states are calculated without spin–orbit coupling, which would split Se 4p.", "The remaining notes are on the crystal's structure and ground state.", "The gap in r²SCAN+rVV10 is typically 20 to 30% too narrow, by our tests."], "caution": "Some of these results are doubtful; see the notes after them.", "values": {"filled_shells": {"Al 3p": {"electrons_per_atom": 1.7, "centre_eV": null, "lower_mark_eV": null, "upper_mark_eV": -1.4}, "Se 4p": {"electrons_per_atom": 4.6, "centre_eV": -2.11, "lower_mark_eV": -4.9, "upper_mark_eV": -0.5}, "S 3p": {"electrons_per_atom": 4.7, "centre_eV": -2.98, "lower_mark_eV": -5.9, "upper_mark_eV": -0.8}}, "shares_within_0.3_eV_of_the_valence_band_top_percent": {"Se 4p": 71, "S 3p": 23, "Al 3p": 3, "the rest": 3}, "shares_within_0.3_eV_of_the_conduction_band_bottom_percent": {"Al 3p": 16, "S 3p": 11, "Se 4p": 8, "the rest": 65}, "shares_of_the_highest_filled_state_percent": {"Se 4p": 73, "S 3p": 23, "Al 3p": 2, "the rest": 2}, "shares_of_the_lowest_empty_state_percent": {"Al 3p": 15, "S 3p": 11, "Se 4p": 8, "the rest": 66}}, "structure": {"cell": {"a": 19.675, "b": 3.666, "c": 6.293, "beta": 89.26}, "sites": [["Al", "4i", 0.1229, 0, 0.4085], ["Al", "4i", 0.333, 0, 0.0154], ["Se", "4i", 0.1133, 0, 0.7786], ["Se", "4i", 0.4343, 0, 0.7489], ["S", "4i", 0.2192, 0, 0.1977]], "relaxed_in": "r²SCAN+rVV10", "starting_structure": "a calculated one from the Alexandria database"}, "ground_state": {"method": "r²SCAN+rVV10", "program": "our DFT code", "energy_above_hull_meV_per_atom": 58, "magnetic_order": "none"}, "notes_on_the_results": {"notes": ["Part of Al 3p lies far down, among the s bands, which pull its lower mark down to −13.1 eV, and can pull its centre too, which comes out at −6.05 eV, so neither is given as a value.", "The rest of the states lies in shells that aren't named, such as most elements' outer s, or in no orbital, as between the atoms. At the conduction-band bottom it is so large that the named shells are a poor description."]}, "run_times": {"this_property": ["Our DFT code, r²SCAN+rVV10 single point with density of states (10 atoms, 196 k-points, 2,025-point k-mesh for the density of states): 40 s on 16 vCPUs (AMD EPYC)."]}}